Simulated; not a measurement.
{"series": "Aluminides of one structure (D022) with 75% Al", "what_changes": "the metal", "about": "These values are gathered from the members' own records, and the series may have further members that aren't given here. A pair of members is compared in the methods that have both. The methods disagree on it if two put it in opposite orders, each by more than any stated margin, and it's otherwise too close to tell if one is within that margin. Signs are counted likewise. A percentage is null where the mean size is within the margin. Agreement between methods doesn't show that they're right.", "quantities": [{"quantity": "the mean ρλ at 295 K, in 1e-16 Ω m²", "methods_and_checks": ["Plane-wave PAW DFT in our DFT code, on perfect crystals, each at its functional's own 0 K lattice."], "members": [{"member": "Cu (fcc), as the reference", "r²SCAN": 6.57, "PBEsol": 6.52, "RPBE": 6.92, "r²SCAN with spin–orbit coupling": 6.58, "LAK": 6.59, "TASK": 6.57, "HSE06": 6.58, "r²SCAN in VASP": 6.57}, {"member": "Al3Hf (D022)", "r²SCAN": 15.2, "PBEsol": 15.2, "RPBE": 15.5, "r²SCAN with spin–orbit coupling": 15.4, "LAK": 15.2, "TASK": 15.3, "HSE06": 15.3}, {"member": "Al3Nb (D022)", "r²SCAN": 77.6, "PBEsol": 70.5, "RPBE": 72.8, "r²SCAN with spin–orbit coupling": 82.1, "LAK": 79.6, "TASK": 81.3, "HSE06": 95.1}, {"member": "Al3Ta (D022)", "r²SCAN": 58.6, "PBEsol": 53.8, "RPBE": 53.9, "r²SCAN with spin–orbit coupling": 76.5, "LAK": 54.0, "TASK": 63.5, "HSE06": 71.7}, {"member": "Al3Ti (D022)", "note": "In HSE06 the program warned of a possible lower state, with a gap or unpaired spins, though true metals can get that warning too. A search of the primitive cell found none.", "r²SCAN": 14.3, "PBEsol": 14.4, "RPBE": 14.7, "r²SCAN with spin–orbit coupling": 14.3, "LAK": 14.3, "TASK": 14.3, "HSE06": 14.4}, {"member": "Al3V (D022)", "r²SCAN": 90.2, "PBEsol": 68.9, "RPBE": 76.1, "r²SCAN with spin–orbit coupling": 93.3, "LAK": 94.1, "TASK": 91.3, "HSE06": 158.0}], "agreement": {"margin": 0.05, "PBEsol against r²SCAN": {"on_each_member's_sign": {"agree": 6, "disagree": 0}, "on_each_pair's_order": {"agree": 14, "disagree": 1}, "mean_difference": -5.52, "mean_absolute_difference_as_percent_of_the_mean_size": 12.7, "mean_absolute_difference_in_changes_between_members_as_percent_of_their_mean_size": 20.4}, "RPBE against r²SCAN": {"on_each_member's_sign": {"agree": 6, "disagree": 0}, "on_each_pair's_order": {"agree": 15, "disagree": 0}, "mean_difference": -3.76, "mean_absolute_difference_as_percent_of_the_mean_size": 9.4, "mean_absolute_difference_in_changes_between_members_as_percent_of_their_mean_size": 14.3}, "r²SCAN with spin–orbit coupling against r²SCAN": {"on_each_member's_sign": {"agree": 6, "disagree": 0}, "on_each_pair's_order": {"agree": 15, "disagree": 0}, "mean_difference": 4.28, "mean_absolute_difference_as_percent_of_the_mean_size": 9.8, "mean_absolute_difference_in_changes_between_members_as_percent_of_their_mean_size": 16.3}, "LAK against r²SCAN": {"on_each_member's_sign": {"agree": 6, "disagree": 0}, "on_each_pair's_order": {"agree": 15, "disagree": 0}, "mean_difference": 0.22, "mean_absolute_difference_as_percent_of_the_mean_size": 4.0, "mean_absolute_difference_in_changes_between_members_as_percent_of_their_mean_size": 7.4}, "TASK against r²SCAN": {"on_each_member's_sign": {"agree": 6, "disagree": 0}, "on_each_pair's_order": {"agree": 15, "disagree": 0}, "mean_difference": 1.63, "mean_absolute_difference_as_percent_of_the_mean_size": 3.7, "mean_absolute_difference_in_changes_between_members_as_percent_of_their_mean_size": 5.6}, "HSE06 against r²SCAN": {"on_each_member's_sign": {"agree": 6, "disagree": 0}, "on_each_pair's_order": {"agree": 15, "disagree": 0}, "mean_difference": 16.4, "mean_absolute_difference_as_percent_of_the_mean_size": 37.6, "mean_absolute_difference_in_changes_between_members_as_percent_of_their_mean_size": 62.0}}}, {"quantity": "the bulk's mean phonon-limited resistivity at 295 K, in µΩ cm", "methods_and_checks": [{"for": ["Cu (fcc), as the reference"], "about": "Plane-wave PAW DFT in our DFT code, on perfect crystals, each at its functional's own 0 K lattice. The linearised Boltzmann equation was solved with harmonic phonons and their couplings from density-functional perturbation theory. It leaves out thermal expansion, anharmonicity, defects, and scattering by other electrons or by spins. A mean resistivity is that of the mean conductivity. A mean free path is the Fermi surface's ρλ over the resistivity, unless it's weighted by the current. This method passed its lab check on elemental metals. At room temperature the main method differed from the measured phonon-limited resistivities of 7 nonmagnetic cubic metals by 8% on average (6 too low), and gave no value for one hexagonal one. In the one magnet, whose scattering by spins it leaves out, it was 55% too low. It differed from less certain values for Ru by 13% on average (all too low)."}, {"for": ["Al3Hf (D022)", "Al3Nb (D022)", "Al3Ta (D022)", "Al3Ti (D022)", "Al3V (D022)"], "about": "Plane-wave PAW DFT in our DFT code, on perfect crystals, each at its functional's own 0 K lattice. The linearised Boltzmann equation was solved with harmonic phonons and their couplings from density-functional perturbation theory. It leaves out thermal expansion, anharmonicity, defects, and scattering by other electrons or by spins. A mean resistivity is that of the mean conductivity. A mean free path is the Fermi surface's ρλ over the resistivity, unless it's weighted by the current. This method missed its lab check. At room temperature the main method differed from the measured phonon-limited resistivities of 10 compounds by a factor of 1.6 on average (7 too low). Studies of one compound can differ by 70%. It differed from 16 less certain values, most of which include defects' resistance, by a factor of 1.9 on average (15 too low)."}], "members": [{"member": "Cu (fcc), as the reference", "r²SCAN": 1.66, "PBEsol": 1.62, "RPBE": 1.87}, {"member": "Al3Hf (D022)", "r²SCAN": 9.34, "PBEsol": 9.73, "RPBE": 10.5, "r²SCAN with spin–orbit coupling": 9.46}, {"member": "Al3Nb (D022)", "r²SCAN": 23.1, "PBEsol": 22.0, "RPBE": 25.6, "r²SCAN with spin–orbit coupling": 25.5}, {"member": "Al3Ta (D022)", "r²SCAN": 23.7, "PBEsol": 23.3, "RPBE": 26.4, "r²SCAN with spin–orbit coupling": 32.2}, {"member": "Al3Ti (D022)", "r²SCAN": 9.41, "PBEsol": 9.74, "RPBE": 10.8}, {"member": "Al3V (D022)", "r²SCAN": 33.0, "PBEsol": 31.6, "RPBE": 36.3}], "agreement": {"margin": 0.05, "PBEsol against r²SCAN": {"on_each_member's_sign": {"agree": 6, "disagree": 0}, "on_each_pair's_order": {"agree": 14, "disagree": 0, "too_close_to_tell": 1}, "mean_difference": -0.37, "mean_absolute_difference_as_percent_of_the_mean_size": 3.7, "mean_absolute_difference_in_changes_between_members_as_percent_of_their_mean_size": 6.4}, "RPBE against r²SCAN": {"on_each_member's_sign": {"agree": 6, "disagree": 0}, "on_each_pair's_order": {"agree": 15, "disagree": 0}, "mean_difference": 1.88, "mean_absolute_difference_as_percent_of_the_mean_size": 11.2, "mean_absolute_difference_in_changes_between_members_as_percent_of_their_mean_size": 9.9}, "r²SCAN with spin–orbit coupling against r²SCAN": {"on_each_member's_sign": {"agree": 3, "disagree": 0}, "on_each_pair's_order": {"agree": 3, "disagree": 0}, "mean_difference": 3.67, "mean_absolute_difference_as_percent_of_the_mean_size": 19.6, "mean_absolute_difference_in_changes_between_members_as_percent_of_their_mean_size": 58.4}}}, {"quantity": "the mean resistivity of a 10 nm square line with diffuse walls at 295 K, in µΩ cm", "methods_and_checks": ["Plane-wave PAW DFT in our DFT code, on perfect crystals, each at its functional's own 0 K lattice. Each film or square line is a flawless single crystal at 295 K, with the bulk's bands, and with walls that are assumed to scatter every electron diffusely. Grain boundaries, liners, surface states and confinement are left out, so the narrowest widths only show that model's limit. It's solved in the relaxation-time approximation, in which each state takes the transport time of the nearest patch of the Fermi surface in the bulk's full Boltzmann solution for scattering by phonons. A mean is over 192 evenly spread orientations, as for long grains in series. This model passed its lab check on elemental metals' films. With diffuse faces the main method differed from 16 measured rises in resistivity of thin single-crystal films, of 6 elemental metals and nearly all from one laboratory, by 39% on average (12 too low), where our limit for passing is 50%, and gave about half of the one magnet's. It differed from 12 less certain values by a factor of 1.5 on average. An earlier study of this model missed a stricter limit on more films. Lines are unchecked. No compound has a firm check."], "members": [{"member": "Cu (fcc), as the reference", "r²SCAN": 8.12, "PBEsol": 8.03, "RPBE": 8.68}, {"member": "Al3Hf (D022)", "r²SCAN": 23.9, "PBEsol": 24.2, "RPBE": 25.4, "r²SCAN with spin–orbit coupling": 24.2}, {"member": "Al3Nb (D022)", "r²SCAN": 112.0, "PBEsol": 102.0, "RPBE": 109.0, "r²SCAN with spin–orbit coupling": 119.0}, {"member": "Al3Ta (D022)", "r²SCAN": 89.9, "PBEsol": 83.8, "RPBE": 87.0, "r²SCAN with spin–orbit coupling": 119.0}, {"member": "Al3Ti (D022)", "r²SCAN": 23.1, "PBEsol": 23.5, "RPBE": 24.8}, {"member": "Al3V (D022)", "r²SCAN": 148.0, "PBEsol": 113.0, "RPBE": 130.0}], "agreement": {"margin": 0.2, "PBEsol against r²SCAN": {"on_each_member's_sign": {"agree": 6, "disagree": 0}, "on_each_pair's_order": {"agree": 15, "disagree": 0}, "mean_difference": -8.42, "mean_absolute_difference_as_percent_of_the_mean_size": 12.8, "mean_absolute_difference_in_changes_between_members_as_percent_of_their_mean_size": 20.7}, "RPBE against r²SCAN": {"on_each_member's_sign": {"agree": 6, "disagree": 0}, "on_each_pair's_order": {"agree": 15, "disagree": 0}, "mean_difference": -3.36, "mean_absolute_difference_as_percent_of_the_mean_size": 6.8, "mean_absolute_difference_in_changes_between_members_as_percent_of_their_mean_size": 11.2}, "r²SCAN with spin–orbit coupling against r²SCAN": {"on_each_member's_sign": {"agree": 3, "disagree": 0}, "on_each_pair's_order": {"agree": 2, "disagree": 0, "too_close_to_tell": 1}, "mean_difference": 12.1, "mean_absolute_difference_as_percent_of_the_mean_size": 16.1, "mean_absolute_difference_in_changes_between_members_as_percent_of_their_mean_size": 32.7}}}]}